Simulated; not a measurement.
{"formula": "RuTe2", "space_group": "Pa-3", "property": "point defect", "of": {"defect": "Te vacancy"}, "method": {"name": "r²SCAN supercell at one k-point, searched from several starting structures in PBEsol, corrected for its size, and set against HSE06's band edges", "program": "VASP 6.6.1, with our DFT code for the band edges and the permittivity, and pydefect 0.10.1 for the correction", "known_error": "Seven anion vacancies' levels were 0.6 eV from measured ones on average; formation energies were 0.5 eV off for Schottky and Frenkel pairs, nearly all in halides, and a like calculation of neutral oxygen vacancies was 0.8 eV off."}, "notes": ["Charges from +2 to −2 were calculated, in a supercell of 48 atoms whose images lie 11.2 Å apart. There, at one mean-value k-point, away from Γ, VASP relaxed 15 defect structures with PBEsol, and then, with r²SCAN, the best at each charge that the defect held. A relaxation stops, often at its first step in the second functional, once it is predicted to gain under 4 meV more in the first or 8 meV in the second, and that gain is counted. One that runs out of steps may have up to 50 meV left. The size correction (after Kumagai and Oba) uses a static permittivity of 23, from our DFT code's perturbation theory with r²SCAN. That functional gives this crystal a direct gap of only 0.51 eV, so the permittivity is a rough one, from a coarse k-mesh that avoids the points of high symmetry.", "The remaining notes are on the crystal's structure and ground state.", "A real form can lie above another if it is made at high pressure or temperature. DFT can also misrank two forms, as r²SCAN puts rutile above anatase, and hcp Co above bcc."], "caution": "Some of these results are doubtful; see the notes after them.", "values": {"host_band_gap_eV": 0.74, "stable_charges": [2, 1, 0], "transition_levels": [{"charges": "+2/+1", "above_valence_band_eV": 0.54, "below_conduction_band_eV": 0.2}, {"charges": "+1/0", "above_valence_band_eV": 0.69, "below_conduction_band_eV": 0.05}], "formation_energy_with_fermi_level_at_valence_band_top_eV": {"+2": 1.84, "+1": 2.37, "0": 3.07}, "formation_energy_with_fermi_level_in_mid_gap_eV": 2.58, "growth_for_these_energies": {"favours_the_defect": "most", "chemical_potentials_from_elements_at_0_K_eV": {"Te": -0.58}, "in_equilibrium_with": ["elemental Ru"]}, "opposite_growth": {"chemical_potentials_from_elements_at_0_K_eV": {"Te": 0.0}, "in_equilibrium_with": ["elemental Te"], "adds_to_formation_energy_eV": 0.58}, "unpaired_electrons": {"+2": 0, "+1": 1, "0": 0}, "capture_of_a_carrier": {"charge_before": 1, "captures": "hole", "zero_phonon_line_eV": 0.54, "relaxation_energy_eV": 0.18, "mean_phonon_energy_meV": 17, "huang_rhys_factor": 10.2, "classical_barrier_to_nonradiative_capture_eV": 0.18, "emission_peak_if_radiative_eV": 0.36, "emission_width_at_300_K_eV": 0.23}}, "structure": {"cell": {"a": 6.442}, "sites": [["Ru", "4a", 0, 0, 0], ["Te", "8c", 0.3734, 0.3734, 0.3734]], "relaxed_in": "r²SCAN", "starting_structure": "a measured one from the Crystallography Open Database"}, "ground_state": {"method": "r²SCAN", "program": "our DFT code", "energy_above_hull_meV_per_atom": 11, "magnetic_order": "none"}, "notes_on_the_results": {"notes": ["Aligned by the mean electrostatic potential, HSE06's valence-band top lies 0.37 eV below r²SCAN's, and its conduction-band bottom 0.07 eV above r²SCAN's, whose gap is 0.30 eV with the supercell's settings. These values leave out spin–orbit coupling, which narrows the ground state's gap by 0.02 eV. Unless it is said below, a deep level stays put while those edges move, so its depth changes by that edge's shift.", "At a charge of 0, its 3 nearest Ru (at first 2.67 Å away) move about 0.1 Å outwards, and its nearest Te (at first 2.82 Å away) moves about 0.4 Å inwards. At a charge of +1, with one unpaired electron and 84% of the atoms' spin on one Te and three Ru, its 3 nearest Ru (at first 2.67 Å away) move about 0.15 Å outwards, and its nearest Te (at first 2.82 Å away) moves about 0.1 Å inwards. At a charge of +2, its 3 nearest Ru (at first 2.67 Å away) move about 0.15 Å outwards, and its nearest Te (at first 2.82 Å away) moves about 0.05 Å outwards.", "At a charge of +1 the defect can capture a hole from the valence-band top, which frees 0.54 eV. The atoms then move, by 2.3 amu^½ Å in mass-weighted distance, and give 0.18 eV to phonons, so the emission peaks at 0.36 eV. By the forces that set off that motion, the phonons' mean energy is 17 meV, and so the Huang–Rhys factor is 10. That makes the band 0.13 eV wide at half its height in the cold, and 0.23 eV at 300 K. The two states' parabolas cross 0.18 eV up, which is the classical barrier to capture without light. Any error in HSE06's gap passes into these energies. Stiff modes rule the phonons' mean energy, so the Huang–Rhys factor is a lower bound. In our tests in GaN, this method's emission peaks were 0.15 to 0.9 eV too low.", "The charge +1 is stable by only 0.08 eV, which is within this method's error, so it may not be stable at all.", "The remaining notes are on the crystal's structure and ground state.", "The crystal lies 11 meV per atom above another structure of this formula, a measured one (COD 1528256) in space group Pnnm.", "In r²SCAN, a gap as narrow as this crystal's is often half the real one, or less."]}, "run_times": {"this_property": ["Our DFT code, r²SCAN single point (12 atoms, 32 k-points): 6 s on 4 vCPUs (AMD EPYC).", "Our DFT code, HSE06 single point with band energies (12 atoms, 54 k-points, bands at 2 k-points): 60 s on 16 vCPUs (AMD EPYC).", "Our DFT code, HSE06 single point (12 atoms, 54 k-points): 33 s on 16 vCPUs (AMD EPYC).", "Our DFT code, r²SCAN single point with band energies (12 atoms, 5×5×5 k-mesh, bands at 4 k-points): 8 s on 4 vCPUs (AMD EPYC).", "Our DFT code, r²SCAN DFPT permittivity and Born charges with their ground state (12 atoms, 32 k-points): 7.3 min on 4 vCPUs (AMD EPYC).", "Our DFT code, r²SCAN DFPT Γ-point phonons with their ground state (12 atoms, 32 k-points): 5.4 min on 16 vCPUs (AMD EPYC).", "pydefect, finite-size charge corrections, 16 runs: 2 s each on 4 vCPUs, summing to 32 s.", "Its runs, timed or not, include those on the perfect crystal, and any on an element, but not those behind its hull of competing phases."]}}